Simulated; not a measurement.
{"formula": "Sr2CuGaO3S", "space_group": "P4/nmm", "property": "point defect", "of": {"defect": "F on S's site"}, "method": {"name": "HSE06 supercell at one k-point, with the atoms held where r²SCAN left them after a search in PBEsol, and corrected for its size", "program": "VASP 6.6.1, with our DFT code for the band gap and the permittivities, and pydefect 0.10.1 for the correction"}, "notes": ["Charges from +1 to −1 were calculated, in a supercell of 128 atoms whose images lie 10.9 Å apart. There, at one mean-value k-point, away from Γ, VASP relaxed eleven defect structures with PBEsol, and then, with r²SCAN, the best at each charge that the defect held. A relaxation stops, often at its first step in the second functional, once it is predicted to gain under 4 meV more in the first or 8 meV in the second, and that gain is counted. One that runs out of steps may have up to 50 meV left. The size correction (after Kumagai and Oba) uses a static permittivity of 13.2 to 16.0 by axis.", "Only the nearest neighbours are listed, so longer bonds may be left out.", "The remaining notes are on the crystal's structure and ground state.", "r²SCAN puts Cu's and Ag's filled d levels too high, so such a compound's gap is typically 0.8 to 1.5 eV too narrow, and can close."], "structure": {"origin_choice": 2, "cell": {"a": 3.858, "c": 15.749}, "sites": [["Sr", "2c", 0.25, 0.25, 0.1843], ["Sr", "2c", 0.25, 0.25, 0.4133], ["Cu", "2a", 0.75, 0.25, 0], ["Ga", "2c", 0.25, 0.25, 0.6884], ["O", "2c", 0.25, 0.25, 0.5693], ["O", "4f", 0.75, 0.25, 0.2884], ["S", "2c", 0.25, 0.25, 0.9099]], "relaxed_in": "r²SCAN", "starting_structure": "a calculated one from the Materials Project"}, "values": {"host_band_gap_eV": 2.06, "stable_charges": [1, -1], "further_charges_may_be_stable": true, "transition_levels": [{"charges": "+1/-1", "above_valence_band_eV": 1.19, "below_conduction_band_eV": 0.87}]}, "ground_state": {"method": "r²SCAN", "program": "our DFT code", "energy_above_hull_meV_per_atom": 15, "magnetic_order": "none"}, "notes_on_the_results": {"notes": ["VASP then ran HSE06 on three of the defect's structures and on the perfect cell, with the atoms held. Those are the states that were stable in r²SCAN or might become so, and the hybrid hasn't tested any other charge. The valence-band top is the perfect cell's highest level, moved by r²SCAN's step from its k-point to the true top, and the gap of 2.1 eV is HSE06's by our DFT code.", "As the Fermi level rises through the gap, the defect's charge goes from +1 to −1. (+1/−1) lies 1.19 eV above the valence-band top and 0.87 eV below the conduction-band bottom. It takes more than one electron at once, but there the charge 0 lies 0.05 eV higher, so near that a negative U isn't shown.", "Counting from the valence-band top, the study from r²SCAN's energies, in the same gap, has (+1/−1) at 1.14 eV.", "At a charge of +1, it has 1 Ga at 2.33 Å, 4 Sr at 2.69 Å and 4 O at 2.83 Å, where S had 4 Cu at 2.39 Å and 4 Sr at 3.11 Å (of which 4 Cu are now 3.55 Å away), and lies 1.1 Å off the site. At a charge of −1, it has 1 Ga at 2.04 Å and 4 Sr at 2.64 Å, where S had 4 Cu at 2.39 Å and 4 Sr at 3.11 Å (of which 4 Cu are now 3.32 Å away), and lies 1.4 Å off the site."], "on_the_method": {"known_error": "Twenty donors' levels were 0.13 eV from measured ones on average, but the eight deeper than 0.1 eV were 0.3 off and the worst 1.2."}}, "run_times": {"this_property": ["Our DFT code, r²SCAN single point (16 atoms, 36 k-points): 10 s on 4 vCPUs (AMD EPYC).", "Our DFT code, HSE06 single point (16 atoms, 98 k-points): 77 s on 16 vCPUs (AMD EPYC).", "Our DFT code, r²SCAN single point with band energies (16 atoms, 98 k-points, bands at 4 k-points): 14 s on 4 vCPUs (AMD EPYC).", "Our DFT code, r²SCAN DFPT Γ-point phonons, permittivity and Born charges with their ground state (16 atoms, 98 k-points, further k-points of its own for the field's response): 64 s on 16 vCPUs (AMD EPYC).", "pydefect, finite-size charge corrections, 12 runs: 2 to 4 s each on 4 vCPUs (AMD EPYC), summing to 30 s.", "Its runs, timed or not, include those on the perfect crystal, and the semilocal search for the defect's structures."]}}